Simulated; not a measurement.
{"formula": "Na2TeBr6", "space_group": "R-3", "property": "Bader charges", "method": {"name": "r²SCAN+rVV10, with Bader's analysis of the density", "program": "our DFT code", "known_error": "In our tests on over 100 crystals, our DFT code's and VASP's mean charges of an element differed by 0.01 e in the median, and by about 0.3 e at most, in perchlorates, where our DFT code's match a calculation with all the electrons."}, "notes": ["A Bader charge is not an oxidation state: in a salt it's usually smaller, and in an alloy it also counts how the atoms share the space.", "Our own script averages the atoms' charges, and gives any maximum of the density on a bond between two like atoms of a non-metal or metalloid to those atoms.", "The values leave out spin–orbit coupling.", "The remaining notes are on the crystal's structure and ground state.", "The gap of a halide in r²SCAN+rVV10 is typically 25 to 35% too narrow, by our tests.", "With spin–orbit coupling a gap in r²SCAN+rVV10 is usually too narrow, so it needn't be nearer the real one than the gap without."], "structure": {"cell": {"a": 7.161, "c": 18.58}, "sites": [["Na", "6c", 0, 0, 0.3254], ["Te", "3a", 0, 0, 0], ["Br", "18f", 0.0164, 0.3187, 0.0851]], "relaxed_in": "r²SCAN+rVV10", "starting_structure": "a calculated one, made by putting other elements into a structure from the Materials Project or the Crystallography Open Database and relaxing it with the learned potential PET-OMat"}, "values": {"mean_charges_e": {"Na": 0.87, "Te": 1.42, "Br": -0.53}, "mean_basin_volumes_Å3": {"Na": 9.5, "Te": 19.7, "Br": 39.1}}, "ground_state": {"method": "r²SCAN+rVV10", "program": "our DFT code", "energy_above_hull_meV_per_atom": 0, "magnetic_order": "none"}, "run_times": {"this_property": ["Our DFT code, r²SCAN+rVV10 single point with Bader charges (9 atoms, 162 k-points): 19 s on 4 vCPUs (AMD EPYC)."]}}